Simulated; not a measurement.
{"formula": "ZrF4", "space_group": "P2_1/c", "property": "infrared spectrum", "method": {"name": "r²SCAN, from the harmonic vibrations at Γ and the Born charges", "program": "dft", "known_error": "In our tests of r²SCAN on 200 measured infrared and Raman lines of 41 crystals, half of the frequencies were within 1.6% and nine in ten within 7%, soft ones worst, but no intensity was compared with a measurement."}, "notes": ["By symmetry, the optical modes are 15Ag + 15Bg, seen in Raman spectra alone; and 14Au + 13Bu, seen in infrared spectra alone.", "The lines are at their harmonic, transverse frequencies. Stability away from Γ wasn't calculated. Intensities are areas, averaged over directions and for a mole of the formula as it's written. A relative one has the largest as 100, and is null where symmetry forbids the line. Brackets give the direction of the field that is absorbed. Only the main shares of the kinetic energy are given. A line with no motion named may still stretch bonds.", "The remaining notes are on the crystal's structure and ground state.", "The measured crystal that matches it was made under high pressure, and may be only metastable at normal pressure.", "The gap of a halide in r²SCAN is typically 25 to 35% too narrow, by our tests."], "caution": "Some of these results are doubtful; see the notes after them.", "values": {"infrared_active_lines": 27, "strongest_line_cm-1": 465, "its_intensity_km_per_mol": 403, "total_intensity_km_per_mol": 2396, "highest_polar_longitudinal_frequency_cm-1": 665, "lines": [{"frequency_cm-1": 101, "symmetry": "Bg", "relative_intensity": null, "raman_active": true, "kinetic_energy": "F 83%, Zr 17%"}, {"frequency_cm-1": 107, "symmetry": "Ag", "relative_intensity": null, "raman_active": true, "kinetic_energy": "F 97%"}, {"frequency_cm-1": 109, "symmetry": "Au (∥ b)", "relative_intensity": 0, "raman_active": false, "kinetic_energy": "F 95%"}, {"frequency_cm-1": 116, "symmetry": "Ag", "relative_intensity": null, "raman_active": true, "kinetic_energy": "F 57%, Zr 43%"}, {"frequency_cm-1": 150, "symmetry": "Ag", "relative_intensity": null, "raman_active": true, "kinetic_energy": "F 68%, Zr 32%"}, {"frequency_cm-1": 161, "symmetry": "Bg", "relative_intensity": null, "raman_active": true, "kinetic_energy": "F 84%, Zr 16%"}, {"frequency_cm-1": 162, "symmetry": "Bg", "relative_intensity": null, "raman_active": true, "kinetic_energy": "F 53%, Zr 47%"}, {"frequency_cm-1": 165, "symmetry": "Au (∥ b)", "relative_intensity": 0, "raman_active": false, "kinetic_energy": "F 77%, Zr 23%"}, {"frequency_cm-1": 176, "symmetry": "Ag", "relative_intensity": null, "raman_active": true, "kinetic_energy": "F 54%, Zr 46%"}, {"frequency_cm-1": 176, "symmetry": "Bu (⊥ b)", "relative_intensity": 3, "raman_active": false, "kinetic_energy": "F 98%"}, {"frequency_cm-1": 185, "symmetry": "Bu (⊥ b)", "relative_intensity": 31, "raman_active": false, "kinetic_energy": "F 80%, Zr 20%"}, {"frequency_cm-1": 200, "symmetry": "Au (∥ b)", "relative_intensity": 14, "raman_active": false, "kinetic_energy": "F 61%, Zr 39%"}, {"frequency_cm-1": 208, "symmetry": "Bu (⊥ b)", "relative_intensity": 5, "raman_active": false, "kinetic_energy": "F 72%, Zr 28%"}, {"frequency_cm-1": 208, "symmetry": "Au (∥ b)", "relative_intensity": 0, "raman_active": false, "kinetic_energy": "F 83%, Zr 17%"}, {"frequency_cm-1": 211, "symmetry": "Ag", "relative_intensity": null, "raman_active": true, "kinetic_energy": "F 81%, Zr 19%"}, {"frequency_cm-1": 214, "symmetry": "Bg", "relative_intensity": null, "raman_active": true, "kinetic_energy": "F 97%"}, {"frequency_cm-1": 224, "symmetry": "Bu (⊥ b)", "relative_intensity": 70, "raman_active": false, "kinetic_energy": "F 74%, Zr 26%"}, {"frequency_cm-1": 224, "symmetry": "Bg", "relative_intensity": null, "raman_active": true, "kinetic_energy": "F 78%, Zr 22%"}, {"frequency_cm-1": 228, "symmetry": "Au (∥ b)", "relative_intensity": 49, "raman_active": false, "kinetic_energy": "F 76%, Zr 24%"}, {"frequency_cm-1": 236, "symmetry": "Ag", "relative_intensity": null, "raman_active": true, "kinetic_energy": "F 66%, Zr 34%"}, {"frequency_cm-1": 247, "symmetry": "Bg", "relative_intensity": null, "raman_active": true, "kinetic_energy": "F 53%, Zr 47%"}, {"frequency_cm-1": 260, "symmetry": "Ag", "relative_intensity": null, "raman_active": true, "kinetic_energy": "F 64%, Zr 36%"}, {"frequency_cm-1": 260, "symmetry": "Au (∥ b)", "relative_intensity": 1, "raman_active": false, "kinetic_energy": "F 84%, Zr 16%"}, {"frequency_cm-1": 264, "symmetry": "Bu (⊥ b)", "relative_intensity": 37, "raman_active": false, "kinetic_energy": "F 75%, Zr 25%"}, {"frequency_cm-1": 268, "symmetry": "Bg", "relative_intensity": null, "raman_active": true, "kinetic_energy": "F 71%, Zr 29%"}, {"frequency_cm-1": 273, "symmetry": "Bu (⊥ b)", "relative_intensity": 23, "raman_active": false, "kinetic_energy": "F 88%"}, {"frequency_cm-1": 277, "symmetry": "Ag", "relative_intensity": null, "raman_active": true, "kinetic_energy": "F 84%, Zr 16%"}, {"frequency_cm-1": 290, "symmetry": "Au (∥ b)", "relative_intensity": 12, "raman_active": false, "kinetic_energy": "F 90%"}, {"frequency_cm-1": 295, "symmetry": "Ag", "relative_intensity": null, "raman_active": true, "kinetic_energy": "F 86%", "motion": "stretches Zr–F"}, {"frequency_cm-1": 296, "symmetry": "Bg", "relative_intensity": null, "raman_active": true, "kinetic_energy": "F 92%", "motion": "stretches Zr–F"}, {"frequency_cm-1": 299, "symmetry": "Bu (⊥ b)", "relative_intensity": 12, "raman_active": false, "kinetic_energy": "F 70%, Zr 30%"}, {"frequency_cm-1": 324, "symmetry": "Au (∥ b)", "relative_intensity": 0, "raman_active": false, "kinetic_energy": "F 62%, Zr 38%"}, {"frequency_cm-1": 333, "symmetry": "Bg", "relative_intensity": null, "raman_active": true, "kinetic_energy": "F 58%, Zr 42%"}, {"frequency_cm-1": 341, "symmetry": "Au (∥ b)", "relative_intensity": 0, "raman_active": false, "kinetic_energy": "F 91%"}, {"frequency_cm-1": 347, "symmetry": "Ag", "relative_intensity": null, "raman_active": true, "kinetic_energy": "F 77%, Zr 23%"}, {"frequency_cm-1": 347, "symmetry": "Bg", "relative_intensity": null, "raman_active": true, "kinetic_energy": "F 85%, Zr 15%"}, {"frequency_cm-1": 353, "symmetry": "Bu (⊥ b)", "relative_intensity": 11, "raman_active": false, "kinetic_energy": "F 99%", "motion": "stretches Zr–F"}, {"frequency_cm-1": 361, "symmetry": "Au (∥ b)", "relative_intensity": 12, "raman_active": false, "kinetic_energy": "F 89%"}, {"frequency_cm-1": 365, "symmetry": "Bu (⊥ b)", "relative_intensity": 14, "raman_active": false, "kinetic_energy": "F 81%, Zr 19%"}, {"frequency_cm-1": 383, "symmetry": "Bu (⊥ b)", "relative_intensity": 11, "raman_active": false, "kinetic_energy": "F 93%"}, {"frequency_cm-1": 386, "symmetry": "Au (∥ b)", "relative_intensity": 5, "raman_active": false, "kinetic_energy": "F 67%, Zr 33%", "motion": "stretches Zr–F"}, {"frequency_cm-1": 394, "symmetry": "Ag", "relative_intensity": null, "raman_active": true, "kinetic_energy": "F 99%", "motion": "stretches Zr–F"}, {"frequency_cm-1": 404, "symmetry": "Bg", "relative_intensity": null, "raman_active": true, "kinetic_energy": "F 99%"}, {"frequency_cm-1": 428, "symmetry": "Ag", "relative_intensity": null, "raman_active": true, "kinetic_energy": "F 84%, Zr 16%", "motion": "stretches Zr–F"}, {"frequency_cm-1": 439, "symmetry": "Bg", "relative_intensity": null, "raman_active": true, "kinetic_energy": "F 74%, Zr 26%", "motion": "stretches Zr–F"}, {"frequency_cm-1": 449, "symmetry": "Ag", "relative_intensity": null, "raman_active": true, "kinetic_energy": "F 97%", "motion": "stretches Zr–F"}, {"frequency_cm-1": 452, "symmetry": "Bu (⊥ b)", "relative_intensity": 83, "raman_active": false, "kinetic_energy": "F 86%", "motion": "stretches Zr–F"}, {"frequency_cm-1": 455, "symmetry": "Bg", "relative_intensity": null, "raman_active": true, "kinetic_energy": "F 89%", "motion": "stretches Zr–F"}, {"frequency_cm-1": 460, "symmetry": "Ag", "relative_intensity": null, "raman_active": true, "kinetic_energy": "F 90%", "motion": "stretches Zr–F"}, {"frequency_cm-1": 462, "symmetry": "Au (∥ b)", "relative_intensity": 23, "raman_active": false, "kinetic_energy": "F 98%", "motion": "stretches Zr–F"}, {"frequency_cm-1": 465, "symmetry": "Bu (⊥ b)", "relative_intensity": 100, "raman_active": false, "kinetic_energy": "F 94%", "motion": "stretches Zr–F"}, {"frequency_cm-1": 469, "symmetry": "Au (∥ b)", "relative_intensity": 71, "raman_active": false, "kinetic_energy": "F 91%", "motion": "stretches Zr–F"}, {"frequency_cm-1": 501, "symmetry": "Ag", "relative_intensity": null, "raman_active": true, "kinetic_energy": "F 96%", "motion": "stretches Zr–F"}, {"frequency_cm-1": 503, "symmetry": "Bg", "relative_intensity": null, "raman_active": true, "kinetic_energy": "F 86%", "motion": "stretches Zr–F"}, {"frequency_cm-1": 584, "symmetry": "Au (∥ b)", "relative_intensity": 0, "raman_active": false, "kinetic_energy": "F 90%", "motion": "stretches Zr–F"}, {"frequency_cm-1": 624, "symmetry": "Bu (⊥ b)", "relative_intensity": 4, "raman_active": false, "kinetic_energy": "F 99%", "motion": "stretches Zr–F"}, {"frequency_cm-1": 650, "symmetry": "Bg", "relative_intensity": null, "raman_active": true, "kinetic_energy": "F 99%", "motion": "stretches Zr–F"}]}, "structure": {"cell": {"a": 5.589, "b": 5.602, "c": 7.981, "beta": 105.93}, "sites": [["Zr", "4e", 0.2117, 0.1667, 0.1698], ["F", "4e", 0.0052, 0.0398, 0.7086], ["F", "4e", 0.1413, 0.6579, 0.5214], ["F", "4e", 0.3132, 0.2407, 0.4522], ["F", "4e", 0.4826, 0.0422, 0.7348]], "relaxed_in": "r²SCAN", "starting_structure": "a measured one from the Crystallography Open Database"}, "ground_state": {"method": "r²SCAN", "program": "dft", "energy_above_hull_meV_per_atom": 0, "magnetic_order": "none"}, "notes_on_the_results": {"notes": ["The second strongest line, at 452 cm⁻¹, is 83% as strong as the strongest, so a small error could make them change places.", "The Born charges, as means over directions and each element's atoms, are 5.20 for Zr and −1.30 for F."]}, "run_times": {"this_property": ["r²SCAN DFPT Γ-point phonons, permittivity and Born charges with their ground state (20 atoms, 40 k-points): 6.3 min on 16 vCPUs (AMD EPYC)."]}}